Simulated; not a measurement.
{"formula": "Ta2Mo3", "space_group": "R-3m", "property": "orbital make-up of the electronic states", "method": {"name": "r²SCAN, with Löwdin's projections of the states", "program": "our DFT code", "known_error": "In our tests on 61 crystals, our DFT code and VASP agreed within 0.05 eV on a centre and 1 point on a share nine times in ten, but another choice of orbitals often changes a share by 10 to 60% of itself, and typically moves a centre by 0.1 eV, or by 0.3 for an early metal's d and 0.7 for a metal's p."}, "notes": ["Our DFT code projects the states on free atoms' orbitals, made orthogonal by Löwdin's method, and our own script averages over energy, so counts and shares are approximate.", "A shell's centre is the mean energy of the middle 80% of its filled states, over all its element's atoms, and its marks are the means around their 10% and 90% points. Its count includes its share of the bonds, so a formally empty shell has one too.", "Energies are from the Fermi level, and states are counted down to −17 eV. A shell may have gaps between its marks, so its centre is a mean and needn't be a level. Weight in a distant band can pull a mark far out, and the centre too.", "Densities of states are of both spins, and are converged to about 5%, except beside narrow peaks and in dips. Those at the Fermi level are averaged over about 0.1 eV, so beside a steep edge they take in its tail.", "The rest of the states lies in shells that aren't named, such as most elements' outer s, or in no orbital, as between the atoms. Most metals' empty p shells aren't projected on, so their neighbours' counts and shares take in part of that weight.", "These states are calculated without spin–orbit coupling, which would split Ta 5d."], "caution": "The crystal's structure or ground state is in some doubt; see the notes after the results.", "values": {"filled_shells": {"Ta 5d": {"electrons_per_atom": 3.9, "centre_eV": -2.33, "lower_mark_eV": -4.2, "upper_mark_eV": -0.7}, "Mo 4d": {"electrons_per_atom": 5.3, "centre_eV": -2.35, "lower_mark_eV": -4.2, "upper_mark_eV": -0.8}}, "states_at_the_fermi_level_per_eV_per_atom": 0.42, "mean_states_per_eV_per_atom_in_ranges_from_the_fermi_level": {"−1.5 to 0 eV": 1.08, "−0.3 to 0 eV": 0.5, "0 to 0.3 eV": 0.42, "0 to 1.5 eV": 0.52}, "shares_at_the_fermi_level_percent": {"Mo 4d": 46, "Ta 5d": 33, "the rest": 20}, "states_at_the_fermi_level_per_eV_per_atom_of_its_element": {"Ta 5d": 0.35, "Mo 4d": 0.32}}, "structure": {"cell": {"a": 4.512, "c": 14.009}, "sites": [["Ta", "6c", 0, 0, 0.3964], ["Mo", "3a", 0, 0, 0], ["Mo", "6c", 0, 0, 0.1954]], "relaxed_in": "r²SCAN", "starting_structure": "a calculated one from the Alexandria database"}, "ground_state": {"method": "r²SCAN", "program": "our DFT code", "energy_above_hull_meV_per_atom": 14, "magnetic_order": "none"}, "notes_on_the_results": {"notes": ["Within 1.5 eV of the Fermi level the density of states, per eV and atom and averaged over about 0.1 eV, is highest (1.65) at −1.25 eV. It stays above half of that from −2.73 to −0.53 eV, which reaches beyond those 1.5 eV. Within 1.5 eV of the Fermi level it is lowest (0.42) at +0.05 eV.", "The remaining notes are on the crystal's structure and ground state.", "The crystal lies 14 meV per atom above another structure of this formula, one from Alexandria in space group I4/mmm."]}, "run_times": {"this_property": ["Our DFT code, r²SCAN single point with density of states (5 atoms, 10×10×10 k-mesh, 18×18×18 k-mesh for the density of states): 18 s on 16 vCPUs (Intel Xeon)."]}}